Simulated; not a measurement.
{"formula": "ZrCrAs2", "space_group": "P-3m1", "property": "magnetic moments under pressure", "method": {"name": "r²SCAN, from cells of slightly less and more volume with the shape and atoms relaxed, at 0 K", "program": "dft", "known_error": "In our tests of r²SCAN on three strongly magnetic metals, the net moment's fall with pressure was within 12% of the measured one in two of them, but three times too small in YFe₂, and in 29 crystals whose d ln m/d ln V was 1 or more, another meta-GGA found no magnetic order in half, and typically differed by a factor of two in the rest."}, "notes": ["The remaining notes are on the crystal's structure and ground state.", "r²SCAN puts the magnetic metals Cr, Fe and Co too low in energy beside many of their compounds, so one that has been made can seem unstable, most of all where that element is among its competing phases.", "r²SCAN can give a metal moments that are too large, or that the real one lacks, and can choose the wrong order."], "structure": {"cell": {"a": 3.721, "c": 6.263}, "sites": [["Zr", "1a", 0, 0, 0], ["Cr", "1b", 0, 0, 0.5], ["As", "2d", "1/3", "2/3", 0.2752]], "relaxed_in": "r²SCAN", "starting_structure": "a calculated one, made by putting other elements into a structure from the Materials Project or the Crystallography Open Database and relaxing it with the learned potential PET-OMat"}, "values": {"log_moment_slope_with_log_volume": 0.79, "hydrostatic_bulk_modulus_GPa": 106}, "ground_state": {"method": "r²SCAN", "program": "dft", "energy_above_hull_meV_per_atom": 15, "magnetic_order": "antiferromagnetic"}, "notes_on_the_results": {"notes": ["With 2% less and more volume (steps of 0.02 in ln V), and the shape and atoms relaxed, in the same magnetic order, the pressure changes by +2.21 and −2.02 GPa, which is a bulk modulus of 106 GPa. Each 1% of volume changes a by 0.36% and c by 0.27%.", "The integral of the spin density's size, which is 0.92 μB per atom, changes by −1.57% when squeezed and by +1.58% when stretched, so d ln m/d ln V is 0.79."]}, "run_times": {"this_property": ["r²SCAN relaxation in a fixed cell, 5 runs (8 atoms, 676 k-points, spin-polarised): from 15 s (1 step) to 26 s (3 steps) on 16 vCPUs (AMD EPYC), summing to 1.7 min."]}}